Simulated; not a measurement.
{"material": "amorphous La₀.₈Mg₀.₂O₁.₄ on Ga₂AsSb", "family": "amorphous insulators on silicon, germanium and other cubic channels", "design": {"channel": "Ga2AsSb", "host": "La", "guest": "Mg", "share": 0.2, "nitrogen": 0}, "what": "one cell of amorphous La₀.₈Mg₀.₂O₁.₄", "formula": "La32Mg8O56", "method": "Quenched from the melt with the learned potential PET-MAD, which also gave the vibrations, and relaxed with its cell in r²SCAN (our DFT code). The gap with vibrations is from one snapshot, so its difference from the gap at rest is noisy. A gap is at Γ. It passes over one filled level for every 20 anions, and up to as many empty ones that are spread over fewer than ten atoms. The optical permittivity is from r²SCAN in VASP.", "check_against_measurements": {"summary": "This method failed its check, against internal photoemission from one group on 12 channels and photoemission from seven groups on silicon. Between channels, a change in the insulator's conduction edge over the channel's valence edge was 0.68 eV off (root mean square), where 0.5 was allowed and predicting no change gives 0.70. A change of insulator was 0.69 eV off for electrons, against 0.64, and 0.87 for holes, against 0.92. Without silica, both were about twice as far off as predicting no change. Against internal photoemission, the conduction edges of insulators other than silica lay 0.5 eV too low on silicon, on average, and 0.5 eV too high on germanium. Barriers for holes were 0.7 eV too high on average, and Al₂O₃'s and HfO₂'s on silicon 0.9 to 2.3 eV too high. Nine of the alloy channels weren't compared, SiGe among them. The channel's gap, which the barrier for electrons subtracts, is unchecked, as are the density, the permittivity and the bonds.", "properties": {}}, "caveats": ["By our own rule, a cell is partly crystallised if its cations' strongest Bragg peak is over half a perfect crystal's. Glassy ones have 0.15 to 0.4 of it, and some lie between.", "The hybrid's gaps of these glasses can miss those of real films by about 2 eV either way. Silica's is 9.9 eV against a measured 8.9 (Afanas'ev and Stesmans, 2000)."], "quench_ps": 14.1, "partly_crystallised": false, "density_g_cm3": 5.692, "optical_permittivity_zz": 4.084, "gap_ev": {"r2scan": 3.692, "hse06": 4.664, "dielectric_dependent_pbe0": 5.352, "dielectric_dependent_pbe0_with_vibrations": 5.082}, "cations": {"La": {"anions_around": 6.25, "median_bond_angstrom": 2.462}, "Mg": {"anions_around": 4.25, "median_bond_angstrom": 1.999}}, "largest_force_left_ev_angstrom": 0.041, "structure_from_learned_potential": {"lattice_angstrom": [[11.732, 0.0, 0.0], [0.0, 11.732, 0.0], [0.0, 0.0, 11.732]], "sites_fractional": [["La", 0.2933, 0.5043, 0.6166], ["O", 0.8789, 0.7709, 0.9416], ["O", 0.2505, 0.4198, 0.9292], ["Mg", 0.5307, 0.4901, 0.108], ["La", 0.0693, 0.8998, 0.9431], ["La", 0.7451, 0.1198, 0.3178], ["La", 0.2629, 0.2782, 0.0793], ["La", 0.2035, 0.1658, 0.7099], ["O", 0.4677, 0.8994, 0.7773], ["O", 0.1924, 0.0385, 0.0597], ["O", 0.5389, 0.9841, 0.0433], ["La", 0.2346, 0.8953, 0.2113], ["O", 0.6876, 0.9276, 0.2469], ["Mg", 0.9844, 0.6446, 0.9807], ["O", 0.3168, 0.804, 0.9712], ["La", 0.85, 0.3807, 0.077], ["La", 0.5046, 0.7305, 0.9007], ["O", 0.5607, 0.8088, 0.507], ["La", 0.7442, 0.8995, 0.0529], ["Mg", 0.7679, 0.2937, 0.5267], ["O", 0.6539, 0.7285, 0.029], ["O", 0.5804, 0.1489, 0.2187], ["Mg", 0.5302, 0.9885, 0.2116], ["O", 0.0871, 0.7939, 0.1044], ["Mg", 0.7615, 0.6458, 0.9342], ["La", 0.477, 0.7105, 0.3322], ["O", 0.3663, 0.3418, 0.451], ["O", 0.9754, 0.7996, 0.4338], ["La", 0.3624, 0.9971, 0.9363], ["La", 0.0128, 0.3445, 0.4669], ["La", 0.2519, 0.1607, 0.3932], ["O", 0.1209, 0.2801, 0.3053], ["Mg", 0.0669, 0.4121, 0.2051], ["O", 0.3507, 0.1982, 0.2304], ["La", 0.6066, 0.192, 0.0241], ["La", 0.8312, 0.8327, 0.7451], ["O", 0.1953, 0.6784, 0.5966], ["La", 0.7549, 0.425, 0.754], ["O", 0.0253, 0.5495, 0.1096], ["O", 0.4867, 0.1516, 0.861], ["La", 0.7539, 0.4921, 0.3372], ["O", 0.4062, 0.6094, 0.4841], ["O", 0.0945, 0.4596, 0.6518], ["O", 0.2336, 0.4452, 0.1713], ["O", 0.7519, 0.2316, 0.6772], ["La", 0.444, 0.934, 0.5802], ["La", 0.0024, 0.6471, 0.5702], ["O", 0.6727, 0.4175, 0.1607], ["O", 0.1098, 0.1681, 0.5419], ["O", 0.2698, 0.6947, 0.2514], ["O", 0.834, 0.4423, 0.5414], ["O", 0.7973, 0.7149, 0.5955], ["La", 0.8712, 0.1414, 0.8387], ["O", 0.8912, 0.0159, 0.682], ["La", 0.9911, 0.0009, 0.4979], ["La", 0.2781, 0.5087, 0.3466], ["O", 0.9393, 0.0215, 0.9978], ["O", 0.4432, 0.5718, 0.9961], ["O", 0.7243, 0.9887, 0.8649], ["O", 0.2109, 0.9767, 0.797], ["O", 0.1253, 0.6397, 0.8915], ["O", 0.6678, 0.6321, 0.7984], ["O", 0.334, 0.3239, 0.712], ["O", 0.3895, 0.611, 0.7557], ["O", 0.4646, 0.5192, 0.2554], ["La", 0.7578, 0.799, 0.4092], ["O", 0.877, 0.522, 0.9096], ["La", 0.2477, 0.6121, 0.052], ["La", 0.0175, 0.6848, 0.264], ["La", 0.0164, 0.1294, 0.1585], ["O", 0.5893, 0.0553, 0.6275], ["La", 0.4982, 0.2493, 0.6043], ["O", 0.82, 0.1754, 0.1397], ["O", 0.6393, 0.6222, 0.4174], ["O", 0.4108, 0.9134, 0.3007], ["La", 0.4352, 0.4185, 0.8601], ["O", 0.353, 0.1088, 0.5682], ["O", 0.6337, 0.2718, 0.4349], ["La", 0.0748, 0.4293, 0.848], ["O", 0.1117, 0.0156, 0.3181], ["O", 0.8288, 0.6621, 0.2745], ["O", 0.7516, 0.2988, 0.9136], ["Mg", 0.7538, 0.0761, 0.6017], ["O", 0.7957, 0.9849, 0.4667], ["O", 0.8797, 0.1936, 0.4563], ["La", 0.2199, 0.7615, 0.7623], ["O", 0.4688, 0.3357, 0.0507], ["O", 0.0478, 0.2994, 0.068], ["La", 0.4981, 0.3153, 0.2904], ["O", 0.0193, 0.7906, 0.7232], ["O", 0.0427, 0.2391, 0.8057], ["Mg", 0.581, 0.0281, 0.7934], ["O", 0.9111, 0.3929, 0.2722], ["O", 0.5695, 0.4242, 0.6897], ["La", 0.5851, 0.6288, 0.6043], ["O", 0.0815, 0.5356, 0.3916]]}, "structure_after_r2scan": {"lattice_angstrom": [[11.811, -0.15, -0.344], [-0.15, 11.324, 0.378], [-0.344, 0.378, 12.099]], "sites_fractional": [["La", 0.3059, 0.5269, 0.6033], ["O", 0.8876, 0.7452, 0.9533], ["O", 0.2325, 0.3476, 0.8903], ["Mg", 0.5702, 0.5225, 0.1009], ["La", 0.0671, 0.8853, 0.9247], ["La", 0.7787, 0.1875, 0.3267], ["La", 0.2526, 0.2677, 0.0791], ["La", 0.1822, 0.2001, 0.7303], ["O", 0.434, 0.8783, 0.7497], ["O", 0.1904, 0.0537, 0.0377], ["O", 0.4536, 0.005, 0.0892], ["La", 0.2836, 0.9329, 0.191], ["O", 0.6448, 0.8655, 0.2312], ["Mg", 0.0089, 0.6514, 0.0367], ["O", 0.3304, 0.8022, 0.9489], ["La", 0.8532, 0.3453, 0.0744], ["La", 0.5201, 0.7216, 0.8701], ["O", 0.5872, 0.7953, 0.4879], ["La", 0.7596, 0.8468, 0.0756], ["Mg", 0.7557, 0.3241, 0.5476], ["O", 0.6764, 0.6578, 0.0546], ["O", 0.6023, 0.1491, 0.2329], ["Mg", 0.538, 0.9928, 0.2376], ["O", 0.0995, 0.7915, 0.1025], ["Mg", 0.7807, 0.6124, 0.945], ["La", 0.5028, 0.7177, 0.3154], ["O", 0.3881, 0.3343, 0.4318], ["O", 0.9815, 0.8405, 0.4555], ["La", 0.3562, 0.0026, 0.9146], ["La", 0.0074, 0.3657, 0.4923], ["La", 0.2445, 0.1761, 0.4044], ["O", 0.1488, 0.365, 0.3674], ["Mg", 0.061, 0.4032, 0.2214], ["O", 0.3384, 0.1917, 0.2409], ["La", 0.5908, 0.1702, 0.0327], ["La", 0.8136, 0.8122, 0.7612], ["O", 0.2051, 0.7098, 0.5841], ["La", 0.7325, 0.4159, 0.7734], ["O", 0.9599, 0.5259, 0.1376], ["O", 0.4993, 0.1271, 0.8486], ["La", 0.8226, 0.5487, 0.2726], ["O", 0.4291, 0.6016, 0.4693], ["O", 0.0985, 0.476, 0.6494], ["O", 0.2132, 0.457, 0.1556], ["O", 0.717, 0.232, 0.6829], ["La", 0.4459, 0.9159, 0.5395], ["La", 0.9924, 0.6632, 0.579], ["O", 0.6897, 0.4074, 0.1617], ["O", 0.1063, 0.1783, 0.5517], ["O", 0.2948, 0.7113, 0.2418], ["O", 0.8127, 0.4721, 0.5973], ["O", 0.8034, 0.7335, 0.5911], ["La", 0.8495, 0.1398, 0.8318], ["O", 0.8506, 0.0094, 0.6903], ["La", 0.9795, 0.0119, 0.5513], ["La", 0.2986, 0.5024, 0.3299], ["O", 0.9224, 0.9965, 0.9699], ["O", 0.4559, 0.5612, 0.9795], ["O", 0.665, 0.8978, 0.8773], ["O", 0.1881, 0.9943, 0.7919], ["O", 0.1268, 0.6324, 0.9247], ["O", 0.6859, 0.634, 0.8022], ["O", 0.3323, 0.3236, 0.6864], ["O", 0.3619, 0.6058, 0.7632], ["O", 0.4648, 0.5231, 0.2245], ["La", 0.7717, 0.8263, 0.3989], ["O", 0.8766, 0.4822, 0.909], ["La", 0.2852, 0.6305, 0.0585], ["La", 0.0626, 0.7666, 0.3013], ["La", 0.0099, 0.0713, 0.1374], ["O", 0.5853, 0.0358, 0.6157], ["La", 0.4938, 0.2428, 0.5985], ["O", 0.8276, 0.1394, 0.1451], ["O", 0.6835, 0.6192, 0.378], ["O", 0.4245, 0.9219, 0.3349], ["La", 0.4209, 0.4038, 0.8537], ["O", 0.3569, 0.096, 0.5459], ["O", 0.6371, 0.2775, 0.4423], ["La", 0.0653, 0.4533, 0.8399], ["O", 0.13, 0.9923, 0.2888], ["O", 0.876, 0.7716, 0.2322], ["O", 0.7339, 0.2693, 0.9263], ["Mg", 0.7373, 0.0912, 0.5829], ["O", 0.7961, 0.0152, 0.4488], ["O", 0.8707, 0.2161, 0.5141], ["La", 0.2333, 0.7739, 0.7532], ["O", 0.4564, 0.3057, 0.0346], ["O", 0.0475, 0.2698, 0.1161], ["La", 0.5094, 0.3134, 0.2833], ["O", 0.0174, 0.7991, 0.7324], ["O", 0.0037, 0.2549, 0.8], ["Mg", 0.5658, 0.9981, 0.7725], ["O", 0.9066, 0.3557, 0.3038], ["O", 0.5507, 0.4344, 0.6888], ["La", 0.6357, 0.605, 0.5635], ["O", 0.9952, 0.5887, 0.3984]]}, "run_times": ["r²SCAN and HSE06 on the channel's crystal in our DFT code (8 atoms): 91 s on 16 vCPUs (AMD EPYC).", "melt, quench and vibrations of the glass with PET-MAD, 6 runs (96 atoms): 672 to 782 s each on 4 vCPUs (Intel Xeon).", "r²SCAN relaxation of the glass in our DFT code, 6 runs (96 atoms): 94 to 1,003 s each on 16 vCPUs (AMD EPYC).", "levels of the glass in our DFT code, once with HSE06 and twice with dielectric-dependent PBE0, 6 runs (96 atoms): 298 to 543 s each on 16 vCPUs (AMD EPYC, Intel Xeon).", "melt and quench of the insulator on the channel with PET-MAD, 10 runs (232 atoms): 856 to 1,447 s each on 16 vCPUs (AMD EPYC, Intel Xeon).", "r²SCAN relaxation of the stack in our DFT code, 10 runs (232 atoms): 321 to 669 s each on 16 vCPUs (Intel Xeon)."]}